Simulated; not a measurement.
{"formula": "ZnAl2Te2Se2", "space_group": "P1", "property": "spin–orbit splittings at the band edges", "method": {"name": "r²SCAN with spin–orbit coupling", "program": "dft", "known_error": "In our tests on 11 semiconductors with no atom heavier than tellurium, r²SCAN's split-off energies were typically 5% under the measured ones (in Carrier and Wei, arXiv:cond-mat/0403409), while its gaps are usually too narrow, and its spin splittings have had only one test against measurement (Sakano et al., arXiv:1205.3005)."}, "notes": ["The bands, and so the gap, were made self-consistent with spin–orbit coupling, with no atom moved.", "The remaining notes are on the crystal's structure and ground state.", "The gap in r²SCAN+rVV10 is typically 20 to 30% too narrow, by our tests.", "With spin–orbit coupling a gap in r²SCAN+rVV10 is usually too narrow, so it needn't be nearer the real one than the gap without."], "values": {"r²SCAN_gap_without_the_coupling_eV": 2.39, "r²SCAN_gap_with_the_coupling_eV": 2.27, "valence_top_at": "Γ", "conduction_bottom_at": "Γ", "valence_spin_splitting_meV": 0, "valence_spin_splitting_coefficient_α_eV_Å": 0.06, "conduction_spin_splitting_meV": 0, "conduction_spin_splitting_coefficient_α_eV_Å": 0.14}, "structure": {"cell": {"a": 5.733, "b": 5.808, "c": 6.93, "alpha": 113.56, "beta": 114.03, "gamma": 90.07}, "sites": [["Zn", "1a", 0, 0, 0], ["Al", "1a", 0.502, 0.4652, 0.0053], ["Al", "1a", 0.726, 0.2356, 0.5032], ["Te", "1a", 0.1307, 0.6093, 0.7305], ["Te", "1a", 0.8967, 0.8536, 0.275], ["Se", "1a", 0.3724, 0.3689, 0.259], ["Se", "1a", 0.6094, 0.1067, 0.7481]], "relaxed_in": "r²SCAN+rVV10", "starting_structure": "a calculated one from the Open Quantum Materials Database"}, "ground_state": {"method": "r²SCAN+rVV10", "program": "dft", "energy_above_hull_meV_per_atom": 17, "magnetic_order": "none"}, "notes_on_the_results": {"notes": ["Without the coupling, neither edge is a threefold level that lies clear of the other bands, so no split-off energy is given.", "Spins at the valence edge: the band's two branches lie within 1 meV of each other. Near Γ they part by 2αk, with a linear coefficient α of 0.06 eV Å roughly along [2 −1 0], under 0.05 roughly along [2 2 3], and next to nothing at right angles to both. The spins mix Rashba's pattern with a radial one. Their component along any one axis makes up at most 87% of their squared length, with each direction of k weighted by its splitting squared. But the spin–orbit field that splits the branches keeps less to one axis than the spins do, since they follow it more fully along some axes than along others. The field's share, which is the largest α² over the sum of α² along α's three principal axes, is 81%, and counts as the overall share. Rashba's pattern makes up 29% of the spins' squared length, with the same weights.", "Spins at the conduction edge: the band's two branches lie within 1 meV of each other. Near Γ they part by 2αk, with a linear coefficient α of 0.14 eV Å roughly along [2 −3 3], 0.11 roughly along [3 0 −1], and next to nothing at right angles to both. The spins mix Rashba's pattern with Dresselhaus's. Their component along any one axis makes up at most 62% of their squared length, with each direction of k weighted by its splitting squared. Rashba's pattern makes up 32% of the spins' squared length, with the same weights."]}, "run_times": {"this_property": ["r²SCAN single point, 2 runs (7 atoms): 13 s (4×4×4 k-mesh) and 32 s (240 k-points) on 4 vCPUs (AMD EPYC).", "r²SCAN single point with band energies (7 atoms, 4×4×4 k-mesh, bands at 196 k-points): 20 s on 16 vCPUs (AMD EPYC).", "r²SCAN single point with band energies, 2 runs (7 atoms, 4×4×4 k-mesh): 15 s (bands at 15 k-points) and 21 s (bands at 52 k-points) on 4 vCPUs (AMD EPYC).", "r²SCAN+SOC single point with band energies (7 atoms, 4×4×4 k-mesh, with a search for the band edges over many further k-points): 29 s on 16 vCPUs (AMD EPYC).", "Together these used 18 vCPU-minutes."]}}